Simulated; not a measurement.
{"formula": "LiRhO2", "space_group": "R-3m", "property": "lattice thermal conductivity", "of": {"temperature_K": 600}, "method": {"name": "the phonons' Boltzmann equation with three-phonon, four-phonon and isotope scattering, and wave-like tunnelling between branches, on forces from r²SCAN", "program": "The DFT code, phono3py 4.13 and FourPhonon 1.3, with our own scripts for the force constants", "known_error": "In our tests near 300 K, some in PBEsol, crystals that were too anharmonic for this method or had imaginary modes came out at 0.3 to 4 times the measured value."}, "notes": ["Wavevectors q are in the reciprocal axes of the conventional cell.", "The remaining notes are on the crystal's structure and ground state.", "In our tests on compounds of Rh, Ir, Pd, Pt or Au with oxygen or a halogen, the gap in r²SCAN was typically 30 to 50% narrower than HSE06's, which may itself be too wide."], "caution": "Some of these results are doubtful; see the notes after them.", "structure": {"cell": {"a": 3.04, "c": 14.09}, "sites": [["Li", "3a", 0, 0, 0], ["Rh", "3b", 0, 0, 0.5], ["O", "6c", 0, 0, 0.2434]], "relaxed_in": "r²SCAN", "starting_structure": "a calculated one from the Materials Project"}, "values": {"conductivity_W_per_m_K": null}, "ground_state": {"method": "r²SCAN", "program": "dft", "energy_above_hull_meV_per_atom": 0, "magnetic_order": "none"}, "notes_on_the_results": {"notes": ["The conductivity isn't settled, since at 600 K the calculated widths of its phonons are on average 18.7% of their frequencies, counting none as over 100%, and we trust this perturbation theory only up to 8%. Without four-phonon scattering, whose calculated rates are unsure once they are so high, the mean width would be 5.7%. The fitted force constants give no imaginary phonon.", "The solution itself came to 2.80 W/(m K), as a mean over directions. That and the figures below may be far off, and count as no values. In our tests, crystals that were too anharmonic mostly came out at 0.4 to 0.9 times their measured conductivities, but CuI at 4 times. The force constants were fitted to the forces in 108 randomly displaced supercells, with Born charges found by perturbation theory with r²SCAN.", "By direction, the solution came to 3.50 W/(m K) in the plane of a and b, and 1.39 along c.", "The heat capacity is 4.11 MJ/(m³ K). In displacements as large as classical thermal motion's, the cubic forces are 24% of the harmonic ones. The strongest bonds set that figure, which says little of a loosely held atom. Over all the modes, most of which carry little heat, the phonons' widths are on average 18.7% of their frequencies, and would be 5.7% without four-phonon scattering. Four-phonon collisions make 43% of the scattering of those that carry the heat.", "Half of the heat is carried by phonons below 120 cm⁻¹, and nine tenths below 451, in a spectrum that reaches 623. Half is carried by free paths of over 2.7 nm, in modes that hold 2.5% of the heat capacity. Half is carried by phonons that are faster than 3.7 km/s, and half by those that live longer than 0.64 ps. These medians follow whichever modes still carry the heat, so more scattering can raise them. Those figures are of the mean over directions. In the worst one, half of the heat is carried by modes that hold 0.27% of the heat capacity, and the carriers' velocities have a median component that way of 2.1 km/s, and their lifetimes a median of 2.3 ps. In the best, those are 1.8%, 3.0 km/s and 0.54 ps.", "By frequency, in steps of 50 cm⁻¹ from zero, the shares of the heat are 18, 25, 18, 9, 10, 4, 1, 1, 5 and 6%, with 5% above 500. By branch, counted from the lowest at each wavevector, the first 6 carry 18, 31, 24, 9, 2 and 1%, and the other 6 together 15%.", "These are the 8 modes with the largest shares of the heat on this mesh of 3,249 wavevectors, each with its number of equivalent wavevectors, its frequency, speed and lifetime, and their joint share: branch 3 at q = (1/19, 0, 0), ×6, 43 cm⁻¹, 6.5 km/s, 5.0 ps, 3.0%; branch 2 at q = (1/19, 0, 1/3), ×6, 35 cm⁻¹, 3.5 km/s, 13 ps, 2.4%; branch 2 at q = (1/19, 0, 0), ×6, 23 cm⁻¹, 3.7 km/s, 9.6 ps, 1.9%; branch 2 at q = (1/19, 1/19, 2/3), ×12, 66 cm⁻¹, 3.4 km/s, 7.7 ps, 1.8%; branch 2 at q = (0, 1/19, 1/3), ×6, 35 cm⁻¹, 3.5 km/s, 9.5 ps, 1.7%; branch 1 at q = (1/19, 0, 1/3), ×6, 34 cm⁻¹, 3.5 km/s, 8.8 ps, 1.6%; branch 3 at q = (0, 1/19, 1/3), ×6, 56 cm⁻¹, 5.6 km/s, 2.9 ps, 1.4%; branch 2 at q = (2/19, 0, 1/3), ×6, 57 cm⁻¹, 3.8 km/s, 7.8 ps, 1.2%. The modes nearest Γ also stand for the longer waves that the mesh misses, so their shares, and those of the lowest frequencies, depend on the mesh. The four-phonon rates are sampled at random, so the lifetime and share of a mode that is scattered mostly that way can be far off.", "It would be 122% higher without four-phonon scattering, the same with one isotope of each element, and 1% lower by relaxation times, which treat every collision as resisting the flow. The rise without four-phonon scattering is more than those collisions' share suggests, partly since it rests on modes with little other scattering, which are sampled coarsely. Tunnelling between modes gives 18% of it, or 0.52 W/(m K), which is left out of the shares of the heat above. Our own correction for the longest sound waves, which phono3py's mesh samples poorly, gives 5% of the conductivity. In grains of 100 nm, whose walls scatter every phonon, it is 2.63 W/(m K), or 94% as much. That includes 0.52 W/(m K) of tunnelling, which was calculated again with the walls' scattering added to the modes' widths. Of the heat in those grains, tunnelling aside, half is carried below 130 cm⁻¹ and nine tenths below 456, and the lowest three branches carry 71%. With tunnelling, the conductivity within such a grain is 3.31 W/(m K) along a, 3.31 along b and 1.25 along c. Tunnelling isn't calculated again for the mean values without four-phonon scattering and with one isotope of each element, but is held at 0.52 W/(m K).", "By the fitted force constants, the lowest optical mode at Γ is 152 cm⁻¹, moving the atoms mostly perpendicular to c, with 95% of its kinetic energy on Li; and the lowest mode of the waves that double the cell, at q = (0, 0, 3/2), is 60 cm⁻¹, moving the atoms mostly perpendicular to c, with 77% of its kinetic energy on Rh and 23% on O. A mode can be low because its atoms are heavy, so these shares needn't show which atom is held most loosely.", "At 600 K its phonons are strongly damped. Heat then also shifts their frequencies, which is left out, and can change the value by a third or more.", "A separate calculation of its harmonic spectrum, by frozen waves, found no imaginary mode at its own wavevectors."]}, "run_times": {"this_property": ["Drawing of randomly displaced supercells: 1 s on 4 vCPUs (Intel Xeon).", "r²SCAN single point, 108 runs: from 7 s (16 atoms, 3×3×3 k-mesh) to 23 s (32 atoms, 24 k-points) on 4 vCPUs (AMD EPYC), summing to 24 min.", "r²SCAN single point, 4 runs (32 atoms): from 7 s to 12 s (both of those: 48 k-points) on 16 vCPUs (AMD EPYC), summing to 42 s.", "r²SCAN DFPT permittivity and Born charges with their ground state (4 atoms, 392 k-points, further k-points of its own for the field's response): 9 s on 4 vCPUs (AMD EPYC).", "phono3py and FourPhonon, phonon Boltzmann transport with three-phonon scattering and randomly sampled four-phonon processes, after a fit of force constants to given forces (4 atoms, 3,249 three-phonon q-points): 2.9 min on 16 vCPUs (AMD EPYC).", "Together these used 2.6 vCPU-hours."]}}